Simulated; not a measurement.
{"formula": "RbNpO2(NO3)3", "space_group": "R-3c", "property": "a calculation that gave no result", "of": {"calculation": "relaxation and ground state"}, "method": {"name": "r²SCAN", "program": "dft"}, "structure": {"cell": {"a": 9.281, "c": 19.033}, "sites": [["Rb", "6b", 0, 0, 0], ["Np", "6a", 0, 0, 0.25], ["N", "18e", 0.3134, 0, 0.25], ["O", "12c", 0, 0, 0.159], ["O", "18e", 0.4426, 0, 0.25], ["O", "36f", 0.0272, 0.4938, 0.9115]], "relaxed_in": null, "starting_structure": "a measured one from the Crystallography Open Database"}, "notes_on_the_results": {"notes": ["The electrons settled in another state when the bands were calculated."]}, "run_times": {"relaxation_and_ground_state": ["The learned potential PET-OMat, first guess at the structure, which DFT may not use (32 atoms): 11 s on 4 vCPUs (AMD EPYC).", "r²SCAN single point, 3 runs (32 atoms): from 36 s (3×3×3 k-mesh, spin-polarised) to 57 s (4×4×4 k-mesh, light settings) on 4 vCPUs, summing to 2.2 min.", "r²SCAN single point, 18 runs (spin-polarised): from 16 s (32 atoms, 50 k-points, light settings) to 4.9 min (32 atoms, 243 k-points) on 16 vCPUs, summing to 30 min.", "r²SCAN single point (64 atoms, 32 k-points, spin-polarised, light settings): 3.0 min on 32 vCPUs (AMD EPYC).", "r²SCAN relaxation, 7 runs (32 atoms, spin-polarised): from 1.8 min (50 k-points, 5 steps) to 5.9 min (80 k-points, 11 steps) on 16 vCPUs, summing to 22 min.", "r²SCAN single point with band energies, 5 runs (32 atoms, 80 k-points, bands at 36 k-points, spin-polarised): 53 s to 2.6 min each on 16 vCPUs, summing to 8.2 min.", "Together these used 18 vCPU-hours."]}}